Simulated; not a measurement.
{"fragment": "SiHCl3", "formula": "SiHCl3", "face": "CsCl-type RuSi(110)", "about": "Part of a network of reactions for the thermal atomic layer deposition of RuSi on itself. The slab was cut from the crystal at rev-vdW-DF2's lattice (a = 2.931 Å), and is 6.3 Å thick, with its lowest 50% of atoms held and Ru and Si outermost. In rev-vdW-DF2 it had the lowest surface energy of 8 endings of 5 low-index faces that aren't polar, each in its smallest cell, at chemical potentials midway between those of the film's equilibria with its two neighbouring solids. In rev-vdW-DF2's tests of this slab with Cl, CO and an adatom, a finer k-mesh than the energies' moved an energy of adsorption by up to 0.03 eV (1.5%), a wider cell (where the site was the same) by 0.02 eV (1.1%), and more held layers by 0.04 eV (2.2%), where the percentages are of those energies' mean size. The film is taken to be this form of the crystal, though it may grow in another, or be amorphous.", "method": "Plane-wave PAW DFT. rev-vdW-DF2 made the structures and vibrations, from starts that learned potentials proposed, and r²SCAN+rVV10, optB88-vdW and RPBE are single points on those structures. optB88-vdW is close kin to rev-vdW-DF2, so their agreement shows little, and RPBE has no dispersion, so it binds large fragments too weakly. A star marks what is adsorbed. Each fragment is alone in its cell on a clean face, where a film that grows is crowded and rough. Energies are electronic, with no zero-point energy unless they say so. The slab is Ru32Si32, with its lowest 32 atoms held, in a cell of 0.97 nm² by 25 Å, with a dipole correction. Its k-mesh is 2×2 shifted for structures and 3×3 for energies, which are extrapolated from a Gaussian smearing of 0.2 eV. Each energy had a search for lower electronic states. rev-vdW-DF2's also tested for a magnet, and the other methods have spin only where it found one. Free molecules and solids were relaxed in rev-vdW-DF2 too, in cells and meshes of their own, and each method has one cutoff for them and the slab. Atoms count as bonded within 1.22 times the sum of their covalent radii plus 0.1 Å, and hollows of different stacking aren't told apart. Wavenumbers are with the slab held still, so by the reduced mass the stretch of a bond to one of its atoms is too low, by up to about half where that atom is much the lighter.", "search": "The learned potential PET-MAD relaxed 112 starts, which were made by bringing the free molecule down onto the face, so a form that lies behind a barrier isn't among them. It then tried 64 changes to the lowest. Another learned potential relaxed 144 more starts. DFT relaxed 5 of the proposed structures.", "known_errors": ["Against 9 binding energies of H, O and small molecules on Ru, Rh and Ir, derived from measurements, the mean absolute error was 0.33 eV (29% of the mean size) in rev-vdW-DF2, 0.49 (43%) in r²SCAN+rVV10, 0.33 (29%) in optB88-vdW and 0.29 (25%) in RPBE. In rev-vdW-DF2, all of them were too strong. RPBE's error is mostly that of NH₃ and two alkanes, which it binds too weakly or not at all. In rev-vdW-DF2, 7 differences between them of over 0.2 eV (0.61 on average) were 25% off, and 100% had the right sign. So rev-vdW-DF2 missed our pass mark (0.2 eV and 25%, with differences under 50% off and 85% right in sign). Trends between faces are barely tested. No measured case had a halogen, a precursor or a large ligand, or was on Mo or a compound.", "A random 75 early fragments were searched again, about three times as hard and from another seed. In rev-vdW-DF2 that found a state over 0.1 eV lower (3% of a mean formation energy) in 6 of them, by at most 0.8 eV. The larger ones among them had had about 50 to 65 starts on PET-MAD, where later ones have 112."], "first_starts_that_became_something_else_on_PET-MAD": {"SiCl3* + H*": 36}, "adsorption_energy_eV": {"reaction": "SiHCl3(g) → SiHCl3*", "rev-vdW-DF2": -0.39, "r²SCAN+rVV10": -0.52, "optB88-vdW": -0.43, "RPBE": 0.53, "range": "1.05 eV, 225% of their mean size (0.13 eV without RPBE)", "signs": "differ, but only by RPBE's"}, "formation_energy_eV": {"reaction": "3 HCl(g) + SiH4(g) → SiHCl3* + 3 H2(g)", "rev-vdW-DF2": -2.81, "r²SCAN+rVV10": -3.06, "optB88-vdW": -2.92, "RPBE": -1.61, "range": "1.45 eV, 56% of their mean size (0.25 eV without RPBE)", "signs": "agree"}, "desorption": {"about": "Whole, by detailed balance with an ideal gas, assuming that every collision sticks with no barrier, on 15 sites a nm². It may react sooner. The adsorbate's atoms vibrate harmonically on a rigid slab, with imaginary modes and those under 50 cm⁻¹ raised to that, which understates the entropy of what is loosely bound.", "°C": [200, 300, 400], "rev-vdW-DF2_zero_point_change_on_adsorbing_eV": 0.01, "free_energy_of_adsorption_at_10_Pa_eV": {"rev-vdW-DF2": [0.81, 1.04, 1.27], "r²SCAN+rVV10": [0.67, 0.91, 1.14], "optB88-vdW": [0.77, 1.01, 1.24]}, "log10_rate_constant_per_s": {"rev-vdW-DF2": [12.4, 13.0, 13.3], "r²SCAN+rVV10": [11.0, 11.8, 12.3], "optB88-vdW": [12.1, 12.6, 13.0], "range": [1.4, 1.2, 1.0]}, "unbound_at_this_structure_or_too_weakly_bound_for_a_rate_in": ["RPBE"]}, "in_rev-vdW-DF2": {"bonded": "Cl to 1 Ru (×2)", "bonds_to_the_slab_Å": {"Cl1–Ru(s)": [2.81], "Cl4–Ru(s)": [2.82]}, "own_bonds_Å": {"Cl1–Si2": 2.07, "Si2–H3": 1.48, "Si2–Cl4": 2.07, "Si2–Cl5": 2.04}, "bader_charge_e": 0.0, "bader_charges_e": {"Cl1": -0.72, "Si2": 2.77, "H3": -0.61, "Cl4": -0.72, "Cl5": -0.72}, "work_function_eV": {"clean": 5.14, "with_it": 4.48}, "d_band_centre_of_the_bonded_atoms_when_clean_eV": -1.33, "largest_move_of_a_slab_atom_Å": 0.07, "wavenumbers_cm-1": "29 31 48 50 59 62 168 169 224 449 523 570 737 741 2225", "poses_and_their_eV_above_it_on_the_structures_mesh": [["Cl to 1 Ru (×2)", 0.0], ["no bond to the slab", 0.01]], "structure_Å": "Cl1 0.00 0.00 2.72; Si2 -1.78 -0.79 3.41; H3 -2.91 0.01 2.90; Cl4 -1.94 -2.73 2.73; Cl5 -1.74 -0.81 5.45; Ru(s) -0.23 -0.08 -0.08; Ru(s) -1.93 -2.50 -0.08"}, "doubts": ["Some of these results are doubtful; see the notes after them."], "notes_on_the_results": {"doubts": ["In DFT 2 of its 5 starts didn't stay whole, and the lowest of those became SiCl3* + H*, so this minimum may be a high and short-lived one, whose energy is no guide to how strongly the face binds it."]}, "run_times": ["a search for a fragment's poses with the learned potential PET-MAD (69 atoms): 406 s on 16 vCPUs (AMD EPYC).", "relaxations with a learned potential, and not DFT (69 atoms): 16 s on one shared H100.", "rev-vdW-DF2 relaxation of a slab, 6 runs (64 to 69 atoms): 22 to 248 s each on 16 vCPUs (AMD EPYC).", "rev-vdW-DF2 single point on a slab, with a search for lower electronic states, 4 runs (64 to 69 atoms): 13 to 279 s each on 16 vCPUs (AMD EPYC).", "r²SCAN+rVV10 single point on a slab, with a search for lower electronic states, 2 runs (64 to 69 atoms): 79 to 125 s each on 16 vCPUs (AMD EPYC).", "optB88-vdW single point on a slab, with a search for lower electronic states, 2 runs (64 to 69 atoms): 22 to 47 s each on 16 vCPUs (AMD EPYC).", "RPBE single point on a slab, with a search for lower electronic states, 2 runs (64 to 69 atoms): 19 to 33 s each on 16 vCPUs (AMD EPYC).", "rev-vdW-DF2 force constants of an adsorbate by finite differences in the DFT code (69 atoms): 317 s on 16 vCPUs (AMD EPYC)."]}